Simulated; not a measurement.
{"formula": "CaFeSnF6", "space_group": "P4_2nm", "property": "magnetic ordering temperature, exchange couplings and magnons", "method": {"name": "r²SCAN+U (U = 2.5 eV on Fe) fit to collinear orders' energies, with a classical Monte Carlo", "program": "The DFT code and UppASD 6.0.2", "known_error": "On oxides and fluorides with a U it was mostly too low, and came within a quarter of the measured ordering temperature for 7 of 9 in our first test but only 1 of 11 in a second, where it gave 0.1 to 2 times the measured one, and it was far too high for a ferromagnetic iodide."}, "notes": ["These values belong to the calculated collinear order, which may well not be the real one, and another order would have others.", "The couplings are from the energies of collinear orders, with the relaxed crystal held. 12 runs were made, in cells of up to 36 atoms. The k-meshes have 24 to 75 points.", "The model leaves out anisotropy, which can hold a collinear order against a small gain.", "The Curie–Weiss temperature is much rougher than an ordering temperature, and can have the wrong sign where couplings compete.", "A coupling's neighbours are the number of such pairs that an atom of its first site has, on average.", "With the same couplings, quantum spins S would have mean-field and Curie–Weiss temperatures (S + 1)/S times as large as these classical ones.", "With a U the couplings and magnons may still be too strong. Classical spins order too low, which can hide that in the temperature.", "The values leave out spin–orbit coupling.", "The remaining notes are on the crystal's structure and ground state.", "In our tests on five chlorides and bromides, the gap in r²SCAN with a U was up to 1.5 eV too narrow. We have tested no fluoride, whose gap may be several eV too narrow.", "r²SCAN+U can choose the wrong magnetic order, or give one to a crystal that really has none."], "caution": "Some of these results are doubtful; see the notes after them.", "structure": {"cell": {"a": 5.165, "c": 10.591}, "sites": [["Ca", "2a", 0, 0, 0], ["Fe", "2a", 0, 0, 0.3359], ["Sn", "2a", 0, 0, 0.664], ["F", "4c", 0.179, 0.179, 0.1745], ["F", "4c", 0.1874, 0.1874, 0.5014], ["F", "4c", 0.2331, 0.2331, 0.8604]], "relaxed_in": "r²SCAN+U (U = 2.5 eV on Fe)", "starting_structure": "a calculated one from the Alexandria database"}, "values": {"curie_temperature_K": null, "mean_field_temperature_K": null, "curie_weiss_temperature_K": -0.35, "model_keeps_the_order": false, "magnon_bandwidth_meV": null, "mean_spins_with_what_they_induce_μB": {"Fe": 4.0}, "chief_couplings": [{"pair": "Fe–Fe", "distance_Å": 5.17, "neighbours": 4, "J_meV": -0.02}, {"pair": "Fe–Fe", "distance_Å": 6.43, "neighbours": 4, "J_meV": 0.01}, {"pair": "Fe–Fe", "distance_Å": 6.43, "neighbours": 4, "J_meV": 0.0}, {"pair": "Fe–Fe", "distance_Å": 7.3, "neighbours": 2, "J_meV": -0.02}]}, "ground_state": {"method": "r²SCAN+U", "program": "dft", "energy_above_hull_meV_per_atom": 102, "magnetic_order": "ferromagnetic", "kind_of_order_is_decided_in_this_method": false}, "notes_on_the_results": {"notes": ["They are fitted to E = −Σ J e·e over pairs of unit vectors, so a positive J favours parallel spins. There are 4 couplings, out to 7.3 Å, which take in those of longer bonds. The fit has no separate term for one bond within that reach, at 7.30 Å, so its coupling is either missing or taken in by others. The fit misses the energies by 0.00 meV per spin, where those energies span 0.13 meV per spin. One of the orders lies 0.09 meV per spin below the calculated order.", "All of one atom's couplings add up to: Fe −0.09 meV.", "Cooled in UppASD, the model ends in another collinear order, 0.09 meV per spin below this order. In that state the Fe–Fe pairs at 5.17 Å that are parallel in this order have a mean cosine of −1.00, and the Fe–Fe pairs at 6.43 Å that are parallel in this order have a mean cosine of 0.00.", "In a classical Monte Carlo (UppASD) the cooled state orders at 0.20 K, against 0.36 K in mean field. Since that state isn't the collinear order that was calculated, neither of its temperatures is given as a value.", "The remaining notes are on the crystal's structure and ground state.", "The magnetic order is undecided, since the lowest states are too close to rank with confidence."]}, "run_times": {"this_property": ["r²SCAN+U single point, 2 runs (18 atoms, 75 k-points, spin-polarised): 27 to 33 s each on 4 vCPUs (AMD EPYC).", "r²SCAN+U single point, 10 runs (36 atoms, spin-polarised): from 17 s to 27 s (both of those: 32 k-points) on 16 vCPUs (AMD EPYC), summing to 3.8 min.", "UppASD, classical Heisenberg Monte Carlo temperature scan with the model's ground state (2 spins and 14 couplings per cell, supercells of some thousands of spins): 36 s on 16 vCPUs (AMD EPYC).", "Together these used 75 vCPU-minutes."]}}